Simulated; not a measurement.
{"step": "CH3C(CH2)CH3* → CH3C(CH)CH3* + H*", "face": "Rh(111)", "about": "Part of a network of reactions for the thermal atomic layer deposition of Rh on itself. The slab was cut from the crystal at rev-vdW-DF2's lattice (a = 3.811 Å), and is 6.6 Å thick, with its lowest 50% of atoms held. In rev-vdW-DF2's tests of this slab with Cl, CO and an adatom, a finer k-mesh than the energies' moved an energy of adsorption by up to 0.01 eV (0.6%), a wider cell (where the site was the same) by 0.04 eV (2.1%), and more held layers by 0.06 eV (3.0%), where the percentages are of those energies' mean size. The clean slab has no moment in rev-vdW-DF2, but r²SCAN+rVV10 has a magnetic state that is 3 meV an atom lower, which isn't used.", "method": "Plane-wave PAW DFT in our DFT code. rev-vdW-DF2 made the structures and vibrations, from starts that learned potentials proposed, and r²SCAN+rVV10, optB88-vdW and RPBE are single points on those structures. optB88-vdW is close kin to rev-vdW-DF2, so their agreement shows little, and RPBE has no dispersion, so it binds large fragments too weakly. A star marks what is adsorbed. Each fragment is alone in its cell on a clean face, where a film that grows is crowded and rough. Energies are electronic, with no zero-point energy unless they say so. The slab is Rh64, with its lowest 32 atoms held, in a cell of 1.01 nm² by 25 Å, with a dipole correction. Its k-mesh is 2×2 shifted for structures and 3×3 shifted for energies, which are extrapolated from a Gaussian smearing of 0.2 eV. Each energy had a search for lower electronic states. rev-vdW-DF2's also tested for a magnet, and the other methods have spin only where it found one. Wavenumbers are with the slab held still, so by the reduced mass the stretch of a bond to one of its atoms is too low, by up to about half where that atom is much the lighter. Reactants and products are each at their lowest found, and apart, from runs that aren't among those timed here. Free molecules and solids were relaxed in rev-vdW-DF2 too, in cells and meshes of their own, and each method has one cutoff for them and the slab. Atoms count as bonded within 1.22 times the sum of their covalent radii plus 0.1 Å, and hollows of different stacking aren't told apart.", "search": "The learned potential PET-MAD began 18 scans and 40 guesses with the bonds half made, and refined the lowest, which it also tried at 24 other places. Another learned potential climbed from 32 copies of the lowest tops. DFT tried 4 of the lowest paths, and a lower one may exist. Moves between sites and conformers are taken to be faster than the step. One calculator jumped between all these structures, which is the likely cause of any warning on its trajectory's energy.", "known_errors": ["Against 15 barriers of small molecules on Ru, Rh, Ir and NiAl, derived from measurements (three are those of functionals that match molecular beams, one of them RPBE), the mean absolute error was 0.41 eV (46% of the mean size) in rev-vdW-DF2, 0.50 (55%) in r²SCAN+rVV10, 0.35 (39%) in optB88-vdW and 0.16 (18%) in RPBE. On average rev-vdW-DF2 put the 7 from the gas 0.56 eV (77%) too low, the 5 splittings on the surface 0.29 eV (31%) too low and the 3 recombinations 0.28 eV (22%) too high. In rev-vdW-DF2, 29 differences between them of over 0.2 eV (0.87 on average) were 58% off, and 86% had the right sign. So rev-vdW-DF2 missed our pass mark (0.2 eV and 25%, with differences under 50% off and 85% right in sign). RPBE met it. Trends between faces are barely tested. No measured case had a halogen, a precursor or a large ligand, or was on Mo or a silicide.", "A random 162 steps were searched again on PET-MAD alone, about three times as hard and from another seed. In rev-vdW-DF2 its top was over 0.1 eV lower (about 14% of a typical barrier) in 24, and that much higher in 11. Only 10 of the lower ones were converged saddles that lead to the products, and those were at most 0.5 eV lower.", "As a test of the program alone, VASP made r²SCAN+rVV10 single points on the same structures for 1099 steps of smaller fragments without spin. Its barriers differed from our DFT code's by a mean 0.004 eV (0.6% of their mean size), and by at most 0.03."], "outcome": "The top is a saddle that was converged on DFT's forces, with a negative curvature along its mode. DFT relaxations from its two sides gave the structures before and after it. Those could stop at 0.05 eV/Å, so either may be a shelf and no true minimum.", "top_above_the_reactants_eV": {"rev-vdW-DF2": 0.4, "r²SCAN+rVV10": 0.39, "optB88-vdW": 0.48, "RPBE": 0.45, "range": "0.09 eV, 21% of their mean size (0.09 eV without RPBE)"}, "top_above_the_free_molecule_eV": {"rev-vdW-DF2": -0.89, "r²SCAN+rVV10": -1.23, "optB88-vdW": -0.74, "RPBE": 0.48, "range": "1.71 eV, 205% of their mean size (0.49 eV without RPBE)", "signs": "differ, but only by RPBE's"}, "reaction_energy_eV": {"rev-vdW-DF2": -0.15, "r²SCAN+rVV10": -0.21, "optB88-vdW": -0.06, "RPBE": -0.12, "range": "0.15 eV, 111% of their mean size (0.15 eV without RPBE)", "signs": "agree"}, "rates": {"about": "By transition-state theory, at kT/h over the highest in free energy of the top and the two sides, with no tunnelling, diffusion or count of equivalent paths. Where two fragments meet, a constant is per site, and is to be multiplied by both coverages. The adsorbate's atoms vibrate harmonically on a rigid slab, with imaginary modes and those under 50 cm⁻¹ raised to that, which understates the entropy of what is loosely bound.", "°C": [200, 300, 400], "forward": {"rev-vdW-DF2_zero_point_change_to_the_top_eV": -0.14, "rev-vdW-DF2_prefactor_over_the_top_at_300_°C_per_s": "4.7e+12", "log10_rate_constant_per_s": {"rev-vdW-DF2": [9.8, 10.4, 10.8], "r²SCAN+rVV10": [9.9, 10.5, 10.8], "optB88-vdW": [9.0, 9.7, 10.2], "RPBE": [9.4, 10.0, 10.4], "range": [0.9, 0.8, 0.6], "range_without_RPBE": [0.9, 0.8, 0.6]}}, "backward": {"rev-vdW-DF2_zero_point_change_to_the_top_eV": 0.01, "rev-vdW-DF2_prefactor_over_the_top_at_300_°C_per_s": "1.1e+13", "log10_rate_constant_per_s": {"rev-vdW-DF2": [7.1, 8.2, 8.9], "r²SCAN+rVV10": [6.5, 7.7, 8.6], "optB88-vdW": [7.2, 8.3, 9.0], "RPBE": [7.0, 8.1, 8.9], "range": [0.7, 0.6, 0.4], "range_without_RPBE": [0.7, 0.6, 0.4]}}, "from_the_gas": {"about": "Of an ideal gas that is trapped at every collision, and then either leaves or takes this step, on 15 sites a nm².", "collisions_per_site_and_s_at_10_Pa": [11000.0, 9800.0, 9000.0], "log10_chance_per_collision": {"rev-vdW-DF2": [0.0, 0.0, 0.0], "r²SCAN+rVV10": [0.0, 0.0, 0.0], "optB88-vdW": [0.0, 0.0, 0.0], "RPBE": [-8.3, -7.6, -7.0], "range": [8.3, 7.6, 7.0], "range_without_RPBE": [0.0, 0.0, 0.0]}}}, "in_rev-vdW-DF2": {"apart": {"CH3C(CH2)CH3*": "C to 3 Rh; C to 1 Rh", "CH3C(CH)CH3*": "C to 3 Rh; H to 1 Rh; C to 1 Rh", "H*": "H to 3 Rh"}, "along_the_path": {"before": {"eV_against_the_top_on_the_structures_mesh": -0.4, "parting_C1–H2_Å": 1.12, "bonded": "C to 3 Rh; C to 1 Rh"}, "top": {"eV_against_the_top_on_the_structures_mesh": 0.0, "parting_C1–H2_Å": 1.6, "bonded": "C to 3 Rh; H to 1 Rh (×2); C to 1 Rh"}, "after": {"eV_against_the_top_on_the_structures_mesh": -0.54, "parting_C1–H2_Å": 3.07, "bonded": "C to 3 Rh; H to 3 Rh; H to 1 Rh; C to 1 Rh"}}, "at_the_top": {"bonds_to_the_slab_Å": {"C1–Rh(s)": [2.04, 2.14, 2.29], "H2–Rh(s)": [1.62], "H3–Rh(s)": [1.99], "C4–Rh(s)": [2.18]}, "own_bonds_Å": {"C1–H3": 1.15, "C1–C4": 1.44, "C4–C5": 1.51, "C4–C9": 1.51}, "bader_charge_e": -0.14, "bader_charges_e": {"C1": -0.28, "C4": -0.03, "C5": 0.02, "C9": 0.02}, "work_function_eV": {"clean": 5.43, "with_it": 4.59}, "d_band_centre_of_the_bonded_atoms_when_clean_eV": -1.77, "largest_move_of_a_slab_atom_Å": 0.17, "wavenumbers_cm-1": "802i 66 118 146 212 220 251 256 352 414 421 486 575 790 862 912 952 1002 1021 1075 1198 1287 1337 1353 1378 1404 1419 1431 1859 2466 2816 2897 2902 2964 2991 2998", "structure_Å": "C1 0.00 0.00 1.55; H2 -1.45 0.64 1.78; H3 -0.13 -1.08 1.91; C4 1.02 0.72 2.27; C5 2.00 -0.09 3.09; H6 2.16 -1.09 2.68; H7 2.98 0.42 3.14; H8 1.63 -0.18 4.13; C9 0.75 2.09 2.84; H10 1.68 2.68 2.93; H11 0.02 2.67 2.24; H12 0.31 1.99 3.85; Rh(s) 0.06 -1.71 0.03; Rh(s) -1.33 0.69 0.16; Rh(s) 1.45 0.69 0.13"}}, "notes": ["No barrier was sought between the gas and its adsorbed state."], "run_times": ["a search for a fragment's poses with the learned potential PET-MAD (76 atoms): 402 s on 16 vCPUs (AMD EPYC).", "a search for a step's saddles with the learned potential PET-MAD (76 atoms): 910 s on 16 vCPUs (AMD EPYC).", "rev-vdW-DF2 search for a saddle and its ends in our DFT code, with the learned potential PET-MAD choosing the steps, 2 runs (76 atoms): 502 to 821 s each on 16 vCPUs (AMD EPYC).", "rev-vdW-DF2 relaxation of a slab in our DFT code (64 atoms): 27 s on 16 vCPUs (AMD EPYC).", "rev-vdW-DF2 single point on a slab in our DFT code, with a search for lower electronic states, 3 runs (64 to 76 atoms): 18 to 361 s each on 16 vCPUs (AMD EPYC).", "r²SCAN+rVV10 single point on a slab in our DFT code, with a search for lower electronic states, 2 runs (64 to 76 atoms): 101 to 143 s each on 16 vCPUs (AMD EPYC).", "optB88-vdW single point on a slab in our DFT code, with a search for lower electronic states, 2 runs (64 to 76 atoms): 40 to 82 s each on 16 vCPUs (AMD EPYC).", "RPBE single point on a slab in our DFT code, with a search for lower electronic states, 2 runs (64 to 76 atoms): 29 to 60 s each on 16 vCPUs (AMD EPYC).", "searches for saddles and their ends with a learned potential, and not DFT (76 atoms): 10 s on one shared H100.", "rev-vdW-DF2 force constants of an adsorbate by finite differences in our DFT code, 2 runs (76 atoms): 750 to 823 s each on 16 vCPUs (AMD EPYC)."]}